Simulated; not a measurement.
{"guest": "H", "face": "C54-TiSi₂(111)", "about": "H on the face and between the atoms under it. That bears on whether it gathers at the face of a growing film of TiSi2, or is buried in it. The face was cut from the crystal with a = 4.81, b = 8.27, c = 8.54 Å, with Si outermost.", "coverage": "1 H atom in the cell, or 1.5 on each nm²", "method": "Plane-wave PAW DFT in VASP 6.6.1, with its usual datasets at 450 eV. rev-vdW-DF2 made the structures, from the proposals of the learned potential PET-MAD. RPBE, BEEF-vdW and r²SCAN+rVV10 are single points on those, with all lengths scaled to each one's own lattice. The face is an ideal one, in a small cell with no other defect, and energies are electronic unless they say otherwise. The slab is Ti18Si36, 10.6 Å thick with its lowest 15 atoms held, in a cell of 0.68 nm² by 24.4 Å. Its k-mesh is 3×2 shifted for structures and 5×4 shifted for energies, which are extrapolated from a Gaussian smearing of 0.2 eV, and have a dipole correction. The slab's runs have no spin, and each state was tested for a magnet from one start in rev-vdW-DF2. As the clean slab relaxed, an atom moved by 1.07 Å from the ideal cut. Against rev-vdW-DF2's, lengths are +0.7% in RPBE, -0.1% in BEEF-vdW, -0.4% in r²SCAN+rVV10. A depth is measured from the surface that a ball of radius 4 Å traces as it rolls over the film's nuclei. An atom is on the face where that is negative, shallow down to 2.15 Å, and deep from there to 4.3 Å.", "search": "PET-MAD relaxed 224 starts of the atom, on the face and under it, and found 28 minima that leave the other atoms on their sites. DFT relaxed the lowest few of each zone, and also started in up to three shallow holes where PET-MAD has no minimum. A zone's state is the lowest that ended there. Any structure in which whole planes of the film had slid was set aside, even if lower, since these values are for the unfaulted film. PET-MAD then tried 0 bands between near minima, and 0 pushes of the atom. A top is the highest saddle that DFT converged on the lowest route that was found between two states, and was followed down on both sides. A route may begin at any site on the face whose depth is less than −0.8 Å, since moves along the face are taken to be easier. A lower state or route may exist, and a hop this near the face needn't have the bulk's barrier.", "known_errors": ["Our check against measurements, mostly quoted ones, had only lone atoms in pure metals, with no halogen and only two on a lattice site. It added the interstitials' zero-point energies. For the deepest H's energy against the enthalpy of solution in the bulk, in 14 cases (H), rev-vdW-DF2 was off by a mean 0.11 eV (24% of their mean size), and by 21% in the changes between them, which met our mark. The first figure is 42% in RPBE, 52% in BEEF-vdW and 23% in r²SCAN+rVV10. For the face's state against the deepest, beside the enthalpy of segregation, in 15 cases (C, S, Si and H), rev-vdW-DF2 was off by a mean 0.29 eV (23% of their mean size), and by 56% in the changes between them, which missed our mark. The first figure is 25% in RPBE, 25% in BEEF-vdW and 30% in r²SCAN+rVV10. Those on a lattice site were off by 0.70 eV (50%) and 0.75 eV (79%), against measurements that we had marked beforehand as weak.", "For the barriers against measured ones, most of which are of diffusion in the bulk and were set beside the inner hop's, in 15 cases (C, H, N and O), rev-vdW-DF2 was off by a mean 0.24 eV (18% of their mean size), and by 34% in the changes between them, which missed our mark. The first figure is 17% in RPBE, 19% in BEEF-vdW and 19% in r²SCAN+rVV10.", "In random samples, the differences between a case's states and tops moved by a mean 0.01 eV (1% of their mean size) and at most 0.10 eV, in 174 cases, with two more k-points each way in rev-vdW-DF2. Lone atoms' formation energies then moved by a mean 0.01 eV (1% of their mean size) and at most 0.14 eV, in 171 cases. The Bader charges' grid wasn't tested.", "Our DFT code, a second code with its own datasets, differed on the energies between states and tops by a mean 0.02 eV (1% of their mean size) and at most 0.14 eV, in 122 cases, and in r²SCAN+rVV10 by a mean 0.02 eV (1% of their mean size) and at most 0.15 eV, in 122 cases. It didn't repeat the formation energies.", "On lattice sites, a larger slab moved those differences in rev-vdW-DF2 by a mean 0.11 eV (13% of their mean size) and at most 0.53 eV, in 18 cases, and the formation energies by a mean 0.09 eV (5% of their mean size) and at most 0.59 eV, in 20 cases.", "Between the atoms, a larger slab moved those differences in rev-vdW-DF2 by a mean 0.08 eV (4% of their mean size) and at most 0.37 eV, in 9 cases, and the formation energies by a mean 0.05 eV (4% of their mean size) and at most 0.20 eV, in 9 cases.", "With three times the starts, on the same potential, 1 of 119 states and 1 of 15 tops were new or over 0.05 eV lower."], "states": {"on the face": {"formation_energy_eV": {"from": "½ H2, in the gas", "rev-vdW-DF2": -0.28, "RPBE": -0.15, "BEEF-vdW": -0.15, "r²SCAN+rVV10": -0.32, "range": "0.17 eV, 76% of their mean size", "signs": "agree"}, "in_rev-vdW-DF2": {"depth_Å": -1.47, "height_over_the_clean_face's_outermost_atoms_Å": 0.55, "nearest_neighbours_Å": {"Si": [1.64], "Ti": [1.93]}, "bader_charge_e": -0.58, "largest_move_of_a_film_atom_Å": 0.08, "strain_energy_of_the_film_without_its_guests_on_the_structures_mesh_eV": 0.04, "wavenumbers_cm-1": "500 995 1400", "it_and_its_neighbours_Å": "H 0.00 0.00 0.55; Si -0.79 -0.86 -0.60; Ti 0.80 0.98 -0.92"}}, "shallow": {"formation_energy_eV": {"from": "½ H2, in the gas", "rev-vdW-DF2": 0.42, "RPBE": 0.62, "BEEF-vdW": 0.66, "r²SCAN+rVV10": 0.46, "range": "0.24 eV, 44% of their mean size", "signs": "agree"}, "energy_over_that_on_the_face_eV": {"rev-vdW-DF2": 0.7, "RPBE": 0.77, "BEEF-vdW": 0.81, "r²SCAN+rVV10": 0.78, "range": "0.11 eV, 14% of their mean size", "signs": "agree"}, "in_rev-vdW-DF2": {"depth_Å": 0.84, "height_over_the_clean_face's_outermost_atoms_Å": -1.46, "nearest_neighbours_Å": {"Si": [1.77, 1.96], "Ti": [1.83, 1.86]}, "bader_charge_e": -0.63, "largest_move_of_a_film_atom_Å": 0.54, "strain_energy_of_the_film_without_its_guests_on_the_structures_mesh_eV": 0.41, "wavenumbers_cm-1": "557 1061 1492", "it_and_its_neighbours_Å": "H 0.00 0.00 -1.46; Si -1.18 0.02 -0.15; Ti 0.55 1.67 -0.96; Ti 1.25 -1.34 -1.75; Si -0.33 0.77 -3.23"}}, "deep": {"formation_energy_eV": {"from": "½ H2, in the gas", "rev-vdW-DF2": 0.55, "RPBE": 0.72, "BEEF-vdW": 0.77, "r²SCAN+rVV10": 0.58, "range": "0.22 eV, 34% of their mean size", "signs": "agree"}, "energy_over_that_on_the_face_eV": {"rev-vdW-DF2": 0.82, "RPBE": 0.87, "BEEF-vdW": 0.92, "r²SCAN+rVV10": 0.9, "range": "0.10 eV, 11% of their mean size", "signs": "agree"}, "in_rev-vdW-DF2": {"depth_Å": 2.62, "height_over_the_clean_face's_outermost_atoms_Å": -3.6, "nearest_neighbours_Å": {"Si": [1.79, 1.89], "Ti": [1.87, 1.87]}, "bader_charge_e": -0.59, "largest_move_of_a_film_atom_Å": 0.18, "strain_energy_of_the_film_without_its_guests_on_the_structures_mesh_eV": 0.21, "wavenumbers_cm-1": "750 943 1367", "it_and_its_neighbours_Å": "H 0.00 0.00 -3.60; Si 0.85 1.25 -4.55; Ti 0.04 0.26 -1.75; Ti -1.51 0.24 -4.67; Si 0.06 -1.87 -3.34"}}}, "barriers": {"rates": "By transition-state theory for one atom, at kT/h over the highest in free energy of the top and the two states, with no tunnelling or count of equivalent paths. Only that atom vibrates, harmonically and as in rev-vdW-DF2, with modes under 50 cm⁻¹ raised to that. At a top it has the two modes across its own motion.", "°C": [200, 300, 400], "from the face to the shallow state": {"route": "PET-MAD had no route, so DFT searched from the straight line between the buried state and a near site on the face.", "inward": {"barrier_eV": {"rev-vdW-DF2": 0.71, "RPBE": 0.78, "BEEF-vdW": 0.82, "r²SCAN+rVV10": 0.81, "range": "0.11 eV, 14% of their mean size"}, "rev-vdW-DF2_zero_point_change_to_the_top_eV": -0.01, "rev-vdW-DF2_prefactor_at_300_°C_per_s": "8.2e+12", "log10_rate_constant_per_s": {"rev-vdW-DF2": [5.4, 6.7, 7.7], "RPBE": [4.6, 6.1, 7.1], "BEEF-vdW": [4.2, 5.7, 6.8], "r²SCAN+rVV10": [4.4, 5.9, 7.0], "range": [1.2, 1.0, 0.9]}}, "outward": {"barrier_eV": {"rev-vdW-DF2": 0.01, "RPBE": 0.02, "BEEF-vdW": 0.01, "r²SCAN+rVV10": 0.02, "range": "0.01 eV, of values near zero"}, "rev-vdW-DF2_zero_point_change_to_the_top_eV": -0.02, "rev-vdW-DF2_prefactor_at_300_°C_per_s": "8.8e+12", "log10_rate_constant_per_s": {"rev-vdW-DF2": [13.0, 13.0, 13.1], "RPBE": [12.9, 13.0, 13.0], "BEEF-vdW": [13.0, 13.0, 13.1], "r²SCAN+rVV10": [12.9, 12.9, 12.9], "range": [0.1, 0.1, 0.2]}}, "top_in_rev-vdW-DF2": {"depth_Å": 0.56, "height_over_the_clean_face's_outermost_atoms_Å": -1.19, "nearest_neighbours_Å": {"Si": [1.71], "Ti": [1.81, 1.85]}, "bader_charge_e": -0.63, "largest_move_of_a_film_atom_Å": 0.61, "strain_energy_of_the_film_without_its_guests_on_the_structures_mesh_eV": 0.45, "wavenumbers_cm-1": "1189 1584", "it_and_its_neighbours_Å": "H 0.00 0.00 -1.19; Si -1.31 0.12 -0.10; Ti 0.48 1.73 -0.94; Ti 1.19 -1.29 -1.76"}, "minima_on_its_two_sides_in_rev-vdW-DF2": {"outer": {"is": "on the face", "depth_Å": -1.47, "eV_against_the_top_on_the_structures_mesh": -0.7}, "inner": {"is": "shallow", "depth_Å": 0.86, "eV_against_the_top_on_the_structures_mesh": -0.01}}}, "from the shallow state to the deep state": {"route": "PET-MAD had no route, so DFT searched from the straight line between the two states.", "inward": {"barrier_eV": {"rev-vdW-DF2": 0.52, "RPBE": 0.48, "BEEF-vdW": 0.51, "r²SCAN+rVV10": 0.54, "range": "0.06 eV, 12% of their mean size"}, "rev-vdW-DF2_zero_point_change_to_the_top_eV": -0.06, "rev-vdW-DF2_prefactor_at_300_°C_per_s": "1.2e+13", "log10_rate_constant_per_s": {"rev-vdW-DF2": [8.1, 9.0, 9.7], "RPBE": [8.5, 9.4, 10.0], "BEEF-vdW": [8.3, 9.2, 9.8], "r²SCAN+rVV10": [8.0, 8.9, 9.6], "range": [0.5, 0.5, 0.4]}}, "outward": {"barrier_eV": {"rev-vdW-DF2": 0.4, "RPBE": 0.38, "BEEF-vdW": 0.4, "r²SCAN+rVV10": 0.42, "range": "0.04 eV, 10% of their mean size"}, "rev-vdW-DF2_zero_point_change_to_the_top_eV": -0.06, "rev-vdW-DF2_prefactor_at_300_°C_per_s": "1.3e+13", "log10_rate_constant_per_s": {"rev-vdW-DF2": [9.4, 10.1, 10.6], "RPBE": [9.6, 10.3, 10.8], "BEEF-vdW": [9.4, 10.1, 10.6], "r²SCAN+rVV10": [9.2, 10.0, 10.5], "range": [0.4, 0.3, 0.3]}}, "top_in_rev-vdW-DF2": {"depth_Å": 1.5, "height_over_the_clean_face's_outermost_atoms_Å": -2.23, "nearest_neighbours_Å": {"Si": [1.77, 1.97, 2.02], "Ti": [1.77]}, "bader_charge_e": -0.56, "largest_move_of_a_film_atom_Å": 0.25, "strain_energy_of_the_film_without_its_guests_on_the_structures_mesh_eV": 0.27, "wavenumbers_cm-1": "508 1573", "it_and_its_neighbours_Å": "H 0.00 0.00 -2.23; Si -0.15 1.45 -3.24; Ti 1.50 -0.77 -1.71; Si -0.87 -1.76 -2.33; Si -0.79 0.46 -0.43"}, "minima_on_its_two_sides_in_rev-vdW-DF2": {"outer": {"is": "shallow", "depth_Å": 0.85, "eV_against_the_top_on_the_structures_mesh": -0.52}, "inner": {"is": "shallow", "depth_Å": 2.12, "eV_against_the_top_on_the_structures_mesh": -0.3}}}}, "run_times": ["rev-vdW-DF2 single points on a crystal at several volumes in VASP (6 atoms): 784 s on 16 vCPUs (AMD EPYC).", "RPBE single points on a crystal at several volumes in VASP (6 atoms): 281 s on 16 vCPUs (AMD EPYC).", "BEEF-vdW single points on a crystal at several volumes in VASP (6 atoms): 917 s on 16 vCPUs (AMD EPYC).", "r²SCAN+rVV10 single points on a crystal at several volumes in VASP (6 atoms): 1,004 s on 16 vCPUs (AMD EPYC).", "a search with the learned potential PET-MAD, 4 runs (54 to 55 atoms): 42 to 397 s each on 16 vCPUs (AMD EPYC).", "rev-vdW-DF2 relaxation of a slab in VASP, with the learned potential PET-MAD choosing the steps, 16 runs (54 to 55 atoms): 317 to 981 s each on 16 vCPUs (AMD EPYC).", "rev-vdW-DF2 single point on a slab in VASP, with Bader's charges by critic2, 8 runs (54 to 55 atoms): 490 to 885 s each on 16 vCPUs (AMD EPYC, Intel Xeon).", "RPBE, BEEF-vdW and r²SCAN+rVV10 single points on a slab in VASP, 6 runs (54 to 55 atoms): 1,650 to 4,089 s each on 16 vCPUs (AMD EPYC, Intel Xeon).", "rev-vdW-DF2 test for spin in VASP (54 atoms): 1,102 s on 16 vCPUs (AMD EPYC).", "rev-vdW-DF2 test for spin, force constants of a guest, and single point without it in VASP, 6 runs (55 atoms): 1,270 to 1,805 s each on 16 vCPUs (AMD EPYC, Intel Xeon).", "rev-vdW-DF2 band between two minima in VASP, with the learned potential PET-MAD choosing the steps, 2 runs (55 atoms): 3,139 to 5,594 s each on 32 vCPUs (AMD EPYC).", "rev-vdW-DF2 relaxation of a molecule, and its single points in four functionals, in VASP (2 atoms): 132 s on 16 vCPUs (AMD EPYC)."]}